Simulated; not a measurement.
{"formula": "V6MoRh", "space_group": "Cmmm", "property": "orbital make-up of the electronic states", "method": {"name": "r²SCAN, with Löwdin's projections of the states", "program": "our DFT code", "known_error": "In our tests on 61 crystals, our DFT code and VASP agreed within 0.05 eV on a centre and 1 point on a share nine times in ten, but another choice of orbitals often changes a share by 10 to 60% of itself, and typically moves a centre by 0.1 eV, or by 0.3 for an early metal's d and 0.7 for a metal's p."}, "notes": ["Our DFT code projects the states on free atoms' orbitals, made orthogonal by Löwdin's method, and our own script averages over energy, so counts and shares are approximate.", "A shell's centre is the mean energy of the middle 80% of its filled states, over all its element's atoms, and its marks are the means around their 10% and 90% points. Its count includes its share of the bonds, so a formally empty shell has one too.", "Energies are from the Fermi level, and states are counted down to −12 eV, or −17 for V 3d and Mo 4d. A shell may have gaps between its marks, so its centre is a mean and needn't be a level. Weight in a distant band can pull a mark far out, and the centre too.", "Densities of states are of both spins, and are converged to about 5%, except beside narrow peaks and in dips. Those at the Fermi level are averaged over about 0.1 eV, so beside a steep edge they take in its tail.", "The rest of the states lies in shells that aren't named, such as most elements' outer s, or in no orbital, as between the atoms. Most metals' empty p shells aren't projected on, so their neighbours' counts and shares take in part of that weight."], "values": {"filled_shells": {"V 3d": {"electrons_per_atom": 3.9, "centre_eV": -1.53, "lower_mark_eV": -3.6, "upper_mark_eV": -0.3}, "Mo 4d": {"electrons_per_atom": 5.5, "centre_eV": -2.31, "lower_mark_eV": -4.1, "upper_mark_eV": -0.8}, "Rh 4d": {"electrons_per_atom": 8.2, "centre_eV": -3.72, "lower_mark_eV": -4.5, "upper_mark_eV": -1.9}}, "states_at_the_fermi_level_per_eV_per_atom": 0.76, "mean_states_per_eV_per_atom_in_ranges_from_the_fermi_level": {"−1.5 to 0 eV": 1.44, "−0.3 to 0 eV": 1.23, "0 to 0.3 eV": 0.51, "0 to 1.5 eV": 0.87}, "shares_at_the_fermi_level_percent": {"V 3d": 76, "Mo 4d": 5, "Rh 4d": 4, "the rest": 15}, "states_at_the_fermi_level_per_eV_per_atom_of_its_element": {"V 3d": 0.77, "Mo 4d": 0.32, "Rh 4d": 0.24}}, "structure": {"cell": {"a": 5.998, "b": 8.537, "c": 4.21}, "sites": [["V", "4e", 0.25, 0.25, 0], ["V", "4h", 0.2439, 0, 0.5], ["V", "4j", 0, 0.2508, 0.5], ["Mo", "2a", 0, 0, 0], ["Rh", "2b", 0.5, 0, 0]], "relaxed_in": "r²SCAN", "starting_structure": "a calculated one from the Alexandria database"}, "ground_state": {"method": "r²SCAN", "program": "our DFT code", "energy_above_hull_meV_per_atom": 7, "magnetic_order": "none"}, "notes_on_the_results": {"notes": ["Within 1.5 eV of the Fermi level the density of states, per eV and atom and averaged over about 0.1 eV, is highest (1.78) at −0.35 eV. It stays above half of that from −2.03 to −0.03 eV, which reaches beyond those 1.5 eV. Within 1.5 eV of the Fermi level it is lowest (0.45) at +0.25 eV."]}, "run_times": {"this_property": ["Our DFT code, r²SCAN single point with density of states (8 atoms, 441 k-points, 3,136-point k-mesh for the density of states): 25 s on 16 vCPUs (AMD EPYC)."]}}